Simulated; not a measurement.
{"formula": "MgZr4O9", "space_group": "C2/m", "property": "infrared spectrum", "method": {"name": "r²SCAN, from the harmonic vibrations at Γ and the Born charges", "program": "dft", "known_error": "In our tests of r²SCAN on 200 measured infrared and Raman lines of 41 crystals, half of the frequencies were within 1.6% and nine in ten within 7%, soft ones worst, but no intensity was compared with a measurement."}, "notes": ["By symmetry, the optical modes are 26Ag + 13Bg, seen in Raman spectra alone; and 14Au + 28Bu, seen in infrared spectra alone.", "Only a few kinds of bond are examined in naming a mode's motion, so it may also stretch others.", "The lines are at their harmonic, transverse frequencies. Stability away from Γ wasn't calculated. Intensities are areas, averaged over directions and for a mole of the formula as it's written. A relative one has the largest as 100, and is null where symmetry forbids the line. Brackets give the direction of the field that is absorbed. Only the main shares of the kinetic energy are given.", "The remaining notes are on the crystal's structure and ground state.", "The gap in r²SCAN is typically 20 to 30% too narrow, by our tests."], "caution": "Some of these results are doubtful; see the notes after them.", "structure": {"cell": {"a": 32.286, "b": 3.423, "c": 5.978, "beta": 91.38}, "sites": [["Mg", "2a", 0, 0, 0], ["Mg", "2d", 0, 0.5, 0.5], ["Zr", "4i", 0.0793, 0, 0.679], ["Zr", "4i", 0.1874, 0, 0.3978], ["Zr", "4i", 0.2937, 0, 0.1156], ["Zr", "4i", 0.4003, 0, 0.8212], ["O", "4i", 0.0169, 0, 0.7016], ["O", "4i", 0.0653, 0, 0.0602], ["O", "4i", 0.1226, 0, 0.3966], ["O", "4i", 0.179, 0, 0.7609], ["O", "4i", 0.2289, 0, 0.1201], ["O", "4i", 0.2857, 0, 0.4776], ["O", "4i", 0.3349, 0, 0.8364], ["O", "4i", 0.3946, 0, 0.1773], ["O", "4i", 0.4391, 0, 0.5491]], "relaxed_in": "r²SCAN", "starting_structure": "a calculated one from the Alexandria database"}, "values": {"infrared_active_lines": 42, "strongest_line_cm-1": 347, "its_intensity_km_per_mol": 2126, "total_intensity_km_per_mol": 14682, "highest_polar_longitudinal_frequency_cm-1": 792, "lines": [{"frequency_cm-1": 62, "symmetry": "Bg", "relative_intensity": null, "raman_active": true, "kinetic_energy": "Zr 77%, O 23%"}, {"frequency_cm-1": 78, "symmetry": "Ag", "relative_intensity": null, "raman_active": true, "kinetic_energy": "Zr 79%, O 21%"}, {"frequency_cm-1": 78, "symmetry": "Au (∥ b)", "relative_intensity": 0, "raman_active": false, "kinetic_energy": "Zr 75%, O 19%"}, {"frequency_cm-1": 83, "symmetry": "Bu (⊥ b)", "relative_intensity": 0, "raman_active": false, "kinetic_energy": "Zr 73%, O 22%"}, {"frequency_cm-1": 101, "symmetry": "Bg", "relative_intensity": null, "raman_active": true, "kinetic_energy": "Zr 88%"}, {"frequency_cm-1": 122, "symmetry": "Ag", "relative_intensity": null, "raman_active": true, "kinetic_energy": "Zr 85%"}, {"frequency_cm-1": 123, "symmetry": "Bu (⊥ b)", "relative_intensity": 0, "raman_active": false, "kinetic_energy": "Zr 71%, O 24%"}, {"frequency_cm-1": 125, "symmetry": "Ag", "relative_intensity": null, "raman_active": true, "kinetic_energy": "Zr 76%, O 24%"}, {"frequency_cm-1": 135, "symmetry": "Au (∥ b)", "relative_intensity": 1, "raman_active": false, "kinetic_energy": "Zr 65%, Mg 22%"}, {"frequency_cm-1": 145, "symmetry": "Bg", "relative_intensity": null, "raman_active": true, "kinetic_energy": "Zr 90%"}, {"frequency_cm-1": 145, "symmetry": "Au (∥ b)", "relative_intensity": 0, "raman_active": false, "kinetic_energy": "Mg 78%, Zr 18%"}, {"frequency_cm-1": 157, "symmetry": "Au (∥ b)", "relative_intensity": 0, "raman_active": false, "kinetic_energy": "Zr 96%"}, {"frequency_cm-1": 159, "symmetry": "Bg", "relative_intensity": null, "raman_active": true, "kinetic_energy": "Zr 96%"}, {"frequency_cm-1": 163, "symmetry": "Bu (⊥ b)", "relative_intensity": 5, "raman_active": false, "kinetic_energy": "Mg 63%, Zr 19%, O 18%"}, {"frequency_cm-1": 181, "symmetry": "Au (∥ b)", "relative_intensity": 7, "raman_active": false, "kinetic_energy": "Zr 34%, Mg 33%, O 33%"}, {"frequency_cm-1": 184, "symmetry": "Ag", "relative_intensity": null, "raman_active": true, "kinetic_energy": "Zr 92%"}, {"frequency_cm-1": 192, "symmetry": "Bu (⊥ b)", "relative_intensity": 0, "raman_active": false, "kinetic_energy": "Zr 81%"}, {"frequency_cm-1": 196, "symmetry": "Ag", "relative_intensity": null, "raman_active": true, "kinetic_energy": "Zr 86%"}, {"frequency_cm-1": 207, "symmetry": "Bg", "relative_intensity": null, "raman_active": true, "kinetic_energy": "O 87%", "motion": "stretches Mg–O"}, {"frequency_cm-1": 214, "symmetry": "Bu (⊥ b)", "relative_intensity": 0, "raman_active": false, "kinetic_energy": "Zr 85%"}, {"frequency_cm-1": 231, "symmetry": "Ag", "relative_intensity": null, "raman_active": true, "kinetic_energy": "Zr 72%, O 28%"}, {"frequency_cm-1": 235, "symmetry": "Bu (⊥ b)", "relative_intensity": 7, "raman_active": false, "kinetic_energy": "Mg 54%, Zr 27%, O 19%"}, {"frequency_cm-1": 240, "symmetry": "Au (∥ b)", "relative_intensity": 86, "raman_active": false, "kinetic_energy": "O 79%"}, {"frequency_cm-1": 259, "symmetry": "Au (∥ b)", "relative_intensity": 4, "raman_active": false, "kinetic_energy": "O 53%, Mg 45%", "motion": "stretches Mg–O"}, {"frequency_cm-1": 272, "symmetry": "Bu (⊥ b)", "relative_intensity": 0, "raman_active": false, "kinetic_energy": "Zr 62%, O 36%"}, {"frequency_cm-1": 273, "symmetry": "Bg", "relative_intensity": null, "raman_active": true, "kinetic_energy": "O 91%"}, {"frequency_cm-1": 276, "symmetry": "Ag", "relative_intensity": null, "raman_active": true, "kinetic_energy": "Zr 53%, O 47%"}, {"frequency_cm-1": 288, "symmetry": "Bu (⊥ b)", "relative_intensity": 55, "raman_active": false, "kinetic_energy": "O 79%"}, {"frequency_cm-1": 292, "symmetry": "Ag", "relative_intensity": null, "raman_active": true, "kinetic_energy": "O 51%, Zr 49%"}, {"frequency_cm-1": 303, "symmetry": "Ag", "relative_intensity": null, "raman_active": true, "kinetic_energy": "O 82%, Zr 18%"}, {"frequency_cm-1": 305, "symmetry": "Bu (⊥ b)", "relative_intensity": 6, "raman_active": false, "kinetic_energy": "O 66%, Zr 19%"}, {"frequency_cm-1": 306, "symmetry": "Au (∥ b)", "relative_intensity": 31, "raman_active": false, "kinetic_energy": "O 92%"}, {"frequency_cm-1": 318, "symmetry": "Bu (⊥ b)", "relative_intensity": 10, "raman_active": false, "kinetic_energy": "O 74%, Zr 16%"}, {"frequency_cm-1": 322, "symmetry": "Bg", "relative_intensity": null, "raman_active": true, "kinetic_energy": "O 93%"}, {"frequency_cm-1": 323, "symmetry": "Bu (⊥ b)", "relative_intensity": 12, "raman_active": false, "kinetic_energy": "Zr 43%, O 42%"}, {"frequency_cm-1": 341, "symmetry": "Ag", "relative_intensity": null, "raman_active": true, "kinetic_energy": "O 68%, Zr 32%"}, {"frequency_cm-1": 345, "symmetry": "Ag", "relative_intensity": null, "raman_active": true, "kinetic_energy": "O 69%, Zr 31%"}, {"frequency_cm-1": 347, "symmetry": "Bu (⊥ b)", "relative_intensity": 100, "raman_active": false, "kinetic_energy": "O 66%, Mg 18%, Zr 15%"}, {"frequency_cm-1": 349, "symmetry": "Au (∥ b)", "relative_intensity": 18, "raman_active": false, "kinetic_energy": "O 96%"}, {"frequency_cm-1": 349, "symmetry": "Ag", "relative_intensity": null, "raman_active": true, "kinetic_energy": "O 64%, Zr 36%"}, {"frequency_cm-1": 360, "symmetry": "Bu (⊥ b)", "relative_intensity": 11, "raman_active": false, "kinetic_energy": "O 65%, Zr 31%"}, {"frequency_cm-1": 382, "symmetry": "Ag", "relative_intensity": null, "raman_active": true, "kinetic_energy": "O 80%, Zr 20%"}, {"frequency_cm-1": 384, "symmetry": "Bu (⊥ b)", "relative_intensity": 33, "raman_active": false, "kinetic_energy": "O 72%, Mg 16%"}, {"frequency_cm-1": 385, "symmetry": "Bg", "relative_intensity": null, "raman_active": true, "kinetic_energy": "O 98%"}, {"frequency_cm-1": 406, "symmetry": "Bu (⊥ b)", "relative_intensity": 9, "raman_active": false, "kinetic_energy": "O 59%, Mg 23%, Zr 18%"}, {"frequency_cm-1": 417, "symmetry": "Bg", "relative_intensity": null, "raman_active": true, "kinetic_energy": "O 97%"}, {"frequency_cm-1": 418, "symmetry": "Au (∥ b)", "relative_intensity": 46, "raman_active": false, "kinetic_energy": "O 96%"}, {"frequency_cm-1": 433, "symmetry": "Au (∥ b)", "relative_intensity": 1, "raman_active": false, "kinetic_energy": "O 99%"}, {"frequency_cm-1": 434, "symmetry": "Bu (⊥ b)", "relative_intensity": 3, "raman_active": false, "kinetic_energy": "O 54%, Mg 35%"}, {"frequency_cm-1": 437, "symmetry": "Bg", "relative_intensity": null, "raman_active": true, "kinetic_energy": "O 100%"}, {"frequency_cm-1": 443, "symmetry": "Ag", "relative_intensity": null, "raman_active": true, "kinetic_energy": "O 92%"}, {"frequency_cm-1": 456, "symmetry": "Bu (⊥ b)", "relative_intensity": 96, "raman_active": false, "kinetic_energy": "O 76%, Zr 19%"}, {"frequency_cm-1": 468, "symmetry": "Ag", "relative_intensity": null, "raman_active": true, "kinetic_energy": "O 93%"}, {"frequency_cm-1": 473, "symmetry": "Ag", "relative_intensity": null, "raman_active": true, "kinetic_energy": "O 97%"}, {"frequency_cm-1": 478, "symmetry": "Au (∥ b)", "relative_intensity": 62, "raman_active": false, "kinetic_energy": "O 91%"}, {"frequency_cm-1": 479, "symmetry": "Bu (⊥ b)", "relative_intensity": 1, "raman_active": false, "kinetic_energy": "O 92%"}, {"frequency_cm-1": 486, "symmetry": "Ag", "relative_intensity": null, "raman_active": true, "kinetic_energy": "O 98%"}, {"frequency_cm-1": 494, "symmetry": "Bg", "relative_intensity": null, "raman_active": true, "kinetic_energy": "O 91%"}, {"frequency_cm-1": 500, "symmetry": "Bu (⊥ b)", "relative_intensity": 31, "raman_active": false, "kinetic_energy": "O 78%"}, {"frequency_cm-1": 519, "symmetry": "Ag", "relative_intensity": null, "raman_active": true, "kinetic_energy": "O 94%"}, {"frequency_cm-1": 519, "symmetry": "Bu (⊥ b)", "relative_intensity": 18, "raman_active": false, "kinetic_energy": "O 89%"}, {"frequency_cm-1": 537, "symmetry": "Bu (⊥ b)", "relative_intensity": 12, "raman_active": false, "kinetic_energy": "O 92%"}, {"frequency_cm-1": 539, "symmetry": "Bg", "relative_intensity": null, "raman_active": true, "kinetic_energy": "O 97%"}, {"frequency_cm-1": 539, "symmetry": "Au (∥ b)", "relative_intensity": 3, "raman_active": false, "kinetic_energy": "O 97%"}, {"frequency_cm-1": 545, "symmetry": "Bu (⊥ b)", "relative_intensity": 0, "raman_active": false, "kinetic_energy": "O 88%"}, {"frequency_cm-1": 546, "symmetry": "Ag", "relative_intensity": null, "raman_active": true, "kinetic_energy": "O 97%"}, {"frequency_cm-1": 553, "symmetry": "Ag", "relative_intensity": null, "raman_active": true, "kinetic_energy": "O 92%"}, {"frequency_cm-1": 591, "symmetry": "Bu (⊥ b)", "relative_intensity": 7, "raman_active": false, "kinetic_energy": "O 88%"}, {"frequency_cm-1": 614, "symmetry": "Ag", "relative_intensity": null, "raman_active": true, "kinetic_energy": "O 97%"}, {"frequency_cm-1": 619, "symmetry": "Au (∥ b)", "relative_intensity": 0, "raman_active": false, "kinetic_energy": "O 97%"}, {"frequency_cm-1": 628, "symmetry": "Bg", "relative_intensity": null, "raman_active": true, "kinetic_energy": "O 97%"}, {"frequency_cm-1": 638, "symmetry": "Bu (⊥ b)", "relative_intensity": 0, "raman_active": false, "kinetic_energy": "O 86%"}, {"frequency_cm-1": 642, "symmetry": "Ag", "relative_intensity": null, "raman_active": true, "kinetic_energy": "O 98%"}, {"frequency_cm-1": 655, "symmetry": "Bu (⊥ b)", "relative_intensity": 0, "raman_active": false, "kinetic_energy": "O 97%"}, {"frequency_cm-1": 660, "symmetry": "Ag", "relative_intensity": null, "raman_active": true, "kinetic_energy": "O 94%"}, {"frequency_cm-1": 664, "symmetry": "Ag", "relative_intensity": null, "raman_active": true, "kinetic_energy": "O 97%"}, {"frequency_cm-1": 687, "symmetry": "Bu (⊥ b)", "relative_intensity": 0, "raman_active": false, "kinetic_energy": "O 94%"}, {"frequency_cm-1": 691, "symmetry": "Ag", "relative_intensity": null, "raman_active": true, "kinetic_energy": "O 96%"}, {"frequency_cm-1": 699, "symmetry": "Ag", "relative_intensity": null, "raman_active": true, "kinetic_energy": "O 82%, Zr 18%"}, {"frequency_cm-1": 707, "symmetry": "Bu (⊥ b)", "relative_intensity": 0, "raman_active": false, "kinetic_energy": "O 82%", "motion": "stretches Mg–O"}, {"frequency_cm-1": 764, "symmetry": "Bu (⊥ b)", "relative_intensity": 7, "raman_active": false, "kinetic_energy": "O 65%, Mg 31%", "motion": "stretches Mg–O"}]}, "ground_state": {"method": "r²SCAN", "program": "dft", "energy_above_hull_meV_per_atom": 64, "magnetic_order": "none"}, "notes_on_the_results": {"notes": ["The second strongest line, at 456 cm⁻¹, is 96% as strong as the strongest, so a small error could make them change places.", "The Born charges, as means over directions and each element's atoms, are 2.22 for Mg, 4.99 for Zr and −2.46 for O. A line's dipole needn't follow from the mean Born charges, since their principal values run from 1.52 to 3.17 for Mg and from −3.51 to −1.26 for O."]}, "run_times": {"this_property": ["r²SCAN DFPT Γ-point phonons, permittivity and Born charges with their ground state (28 atoms, 49 k-points, further k-points of its own for the field's response): 2.0 min on 16 vCPUs (AMD EPYC)."]}}